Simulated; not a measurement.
{"formula": "TlCuSe2", "space_group": "I-42d", "property": "relaxed structure and ground state", "method": {"name": "rev-vdW-DF2", "program": "VASP 6.6.1", "in_general": "The crystal is relaxed with density functional theory in VASP, a plane-wave PAW code, using rev-vdW-DF2, a nonlocal van der Waals functional, with spin. DFT starts from a learned potential's guess (PET-MAD or PET-OMat) where that lies near the starting structure, and from the starting structure too where the guess goes far. A few collinear magnetic orders are tried wherever a moment survives, and the relaxation keeps the starting symmetry unless such an order lowers it. All this is at 0 K, for perfectly ordered crystals, without zero-point energy, spin–orbit coupling or a Hubbard U. VASP gives the energies, forces and stresses, and our own optimiser moves the atoms and the cell, with the stress corrected for the finite cutoff."}, "values": {"volume_Å3_per_atom": 26.15, "density_g_per_cm3": 6.76, "formation_energy_eV_per_atom": -0.193, "band_gap_eV": 0.0, "magnetic_order": "none"}, "structure": {"cell": {"a": 5.921, "c": 11.932}, "sites": [["Tl", "4a", 0, 0, 0], ["Cu", "4b", 0, 0, 0.5], ["Se", "8d", 0.2987, 0.25, 0.125]], "relaxed_in": "rev-vdW-DF2", "starting_structure": "a measured one from the Crystallography Open Database", "before_relaxation": {"space_group": "I-42d", "cell": {"a": 5.844, "c": 11.623}, "sites": [["Tl", "4a", 0, 0, 0], ["Cu", "4b", 0, 0, 0.5], ["Se", "8d", 0.27, 0.25, 0.125]]}}, "measured": ["Measured at an unlisted temperature: a = 5.844 Å and c = 11.623 Å (Hahn et al., Zeitschrift für anorganische und allgemeine Chemie 271, 153, 1953; COD 1542209). The relaxed volume is 5.4% larger. In the measured cell, the relaxed fractional coordinates put every atom within 0.17 Å of its measured place. One Tl atom's 4 nearest Se in the measured crystal lie at a mean of 2.60 Å, and in the relaxed one the same atoms lie at a mean of 2.75 Å. Either the calculation or the measurement may be at fault, since published coordinates are often much less sure than the cell."], "notes_on_the_results": {"notes": ["Relaxed TlCuSe₂: space group I-42d, 8 atoms in the primitive cell, 26.15 Å³ per atom, 6.76 g/cm³", "Neighbours: Tl has 4 Se at 2.75 Å [TlSe₄ tetrahedron, angles 107 to 114°]. Cu has 4 Se at 2.42 Å [CuSe₄ tetrahedron, angles 104 to 112°]. Se has 2 Cu at 2.42 Å (121° apart) and 2 Tl at 2.75 Å.", "DFT ends in this structure both from the starting structure and from a learned potential's guess.", "Formation energy: −0.193 eV per atom, from hcp Tl (space group P6_3/mmc), fcc Cu (space group Fm-3m) and trigonal Se (space group P3_121).", "Magnetism: no moments. No lower state came from starting with parallel spins.", "Band gap (rev-vdW-DF2): none, as the valence and conduction bands overlap, by at least 0.12 eV. The density of states at the Fermi level, averaged over about 0.1 eV, is 0.10 per eV per atom."]}, "run_times": {"this_calculation": ["VASP, rev-vdW-DF2 single point, 5 runs (8 atoms): from 35 s (147 k-points, light settings) to 1.9 min (147 k-points, spin-polarised, light settings) on 16 vCPUs, summing to 4.8 min.", "The learned potential PET-OMat, finite-difference Hessian to precondition DFT's relaxation, 2 runs (8 atoms): 8 s each on 4 vCPUs (Intel Xeon).", "VASP, rev-vdW-DF2 relaxation, 2 runs (8 atoms): 2.3 min (5×5×5 k-mesh, 3 steps) and 2.4 min (36 k-points, 5 steps) on 16 vCPUs.", "VASP, rev-vdW-DF2 single point with band energies (8 atoms, 200 k-points, bands at 282 k-points): 5.8 min on 16 vCPUs (Intel Xeon).", "Together these used 4.1 vCPU-hours."]}}